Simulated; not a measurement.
{"material": "amorphous SiO₂/largely crystalline HfO₂ with an oxide layer of 75% Ca and 25% Sr", "family": "dipole layers between amorphous silica and largely crystalline hafnia", "design": {"dopant": "Sr", "codopant": "Ca", "share": 75}, "added_cations_1e14_per_cm2": {"Ca": 5.44, "Sr": 1.81}, "method": "Learned potentials made this structure. NEP89 quenched the two films, and PET-MAD relaxed them, and then, with every mass set to 25 u, melted the middle of the stack at 5000 K, held it at 3200 K for 4.5 ps, cooled it to 1400 K in 9 ps and then to 100 K, and relaxed it. r²SCAN at 500 eV (PAW, Γ point, dipole correction) then relaxed it for up to 12 steps, towards 0.12 eV/Å. Atoms tagged 0 stayed where the potentials put them, and those tagged 2 moved as one body. The undoped stacks' and crystalline oxides' values were calculated beforehand in the DFT code, with the same PAW files. A threshold shift is the vacuum step of a blank, which is the same stack with a layer of HfO₂, less this stack's.", "check_against_measurements": "This method missed its check: for six elements, differences between mean shifts were 0.32 V off, where 0.25 was allowed and predicting no change gives 0.44. That supports a large change's direction, and not its size. The other quantities are unchecked. No measured shift was compared for Ca. Measured with Sr alone, in other stacks: the most negative of five caps of unknown dose (Kirsch et al., Applied Physics Letters, 2008), whose shifts were 0.25 to 0.6 V in size (Sivasubramani et al., VLSI Symposium 2007).", "limits": "There is no silicon channel, gate metal or fixed charge, and the layer was put at the interface by hand. The potentials have no explicit long-range electrostatics. PET-MAD's energies favour large dipoles more than r²SCAN's do, so it probably exaggerates differences between layers. The slab's free faces can set its gap. The melt's height is fixed by an assumed volume for each oxide, which the added thickness mostly repeats.", "note": "This is one small glass. Its step scatters from glass to glass by 0.6 to 1.2 V, depending on the layer, so only the mean of many is a prediction. A state's shares are as the DFT code divides it among the atoms, and another division would give other shares.", "zero_of_the_shifts": "The blank only adds HfO₂ to HfO₂, which should shift nothing, yet its vacuum step lies 0.26 ± 0.05 V from that of the stack with no layer, for an unknown cause. So the zero of these shifts is unsure by about that much, and those from the blank were mostly more negative than the measured ones.", "threshold_shift_of_all_cells_V": {"mean": -0.994, "standard_error": 0.088, "cells": 128, "mean_from_the_stack_with_no_layer": -0.729}, "r2SCAN": {"vacuum_step_hafnia_less_silica_eV": -0.984, "slab_gap_eV": 3.866, "highest_filled_state_shares": {"Si": 0.03, "O": 0.92, "Hf": 0.0, "Ca": 0.04, "Sr": 0.0}, "lowest_empty_state_shares": {"Si": 0.0, "O": 0.45, "Hf": 0.54, "Ca": 0.0, "Sr": 0.0}, "threshold_shift_V": -0.71, "largest_force_left_eV_per_angstrom": 0.099, "dopants": {"Ca": {"effective_coordination_number": 4.98, "oxygen_bond_angstrom": 2.372, "share_of_its_oxygens_on_Si": 0.62, "share_of_its_oxygens_on_Hf": 0.58}, "Sr": {"effective_coordination_number": 5.54, "oxygen_bond_angstrom": 2.527, "share_of_its_oxygens_on_Si": 0.5, "share_of_its_oxygens_on_Hf": 0.67}}, "Si_O_Si_bridges": 38, "oxygens_on_one_Si": 20, "O_O_bonds": 0}, "structure_from_the_learned_potentials": {"cell_angstrom": [10.5, 10.5, 29.0], "elements": "Si O O O O O Si O O O O O Si Si O Si O O O Si O O O Si O Si Si Si O O Si Si O Si Si Si O O O Si Si O Si O O Si O O O O O Si O Si O O O O Si O Si O Si O O O O O O O O O O O O O O O Hf Hf O O O O O Hf Hf Hf Hf O O O O O O O Hf O Hf Hf O Hf O Hf Hf O O O O O Hf O O O O O O Hf O O O Hf O O Hf Hf O Hf O O Hf O Hf Hf O Hf O O O O O O Hf Hf Ca Ca Ca O O O O Sr Sr O O O Ca Ca O Ca", "tags": "1101111100111111100001001000011101100010000010000010101010100010111001111112221212212121112122112122222122211121121221121211111222122122111222111111111111111111", "positions_angstrom": [[2.029, 4.397, 14.397], [10.1, 5.413, 11.093], [5.498, 1.942, 7.949], [5.749, 8.018, 12.045], [2.47, 5.717, 15.259], [5.593, 5.753, 10.472], [2.548, 6.793, 9.584], [9.006, 5.925, 14.753], [8.62, 5.064, 6.85], [3.021, 6.167, 8.156], [5.608, 0.578, 13.532], [9.007, 7.82, 11.216], [5.325, 7.386, 10.667], [8.642, 2.513, 11.425], [7.614, 5.74, 11.975], [2.282, 10.32, 15.692], [2.17, 0.463, 17.215], [2.45, 4.68, 5.946], [6.457, 4.384, 8.178], [3.416, 8.642, 6.41], [3.221, 0.674, 7.589], [8.268, 5.985, 9.362], [1.993, 8.897, 7.206], [6.089, 3.212, 7.127], [0.721, 7.334, 12.517], [8.752, 9.887, 7.472], [2.376, 6.126, 6.641], [6.188, 8.374, 7.961], [5.011, 3.895, 6.123], [3.94, 1.741, 10.088], [6.5, 4.653, 11.37], [5.153, 10.204, 14.8], [9.232, 0.253, 6.172], [8.747, 6.269, 10.869], [0.933, 5.888, 11.856], [0.744, 7.982, 7.733], [3.233, 3.182, 7.942], [9.786, 8.64, 7.644], [1.162, 7.599, 9.274], [7.53, 5.58, 7.965], [8.826, 3.444, 6.751], [0.48, 1.343, 7.789], [0.002, 1.269, 6.23], [3.533, 9.895, 5.38], [3.759, 7.633, 10.226], [3.462, 3.5, 6.343], [7.404, 2.807, 6.279], [4.726, 8.61, 7.344], [8.807, 0.345, 8.791], [3.287, 2.171, 5.436], [7.975, 1.154, 11.909], [3.953, 1.818, 8.491], [6.21, 0.008, 16.031], [2.821, 0.724, 5.983], [9.214, 3.235, 12.793], [9.991, 2.781, 5.823], [5.455, 3.923, 12.334], [9.069, 2.975, 8.293], [10.014, 8.517, 12.366], [6.768, 6.92, 7.543], [9.789, 1.638, 8.85], [0.836, 6.633, 6.803], [6.269, 4.986, 16.324], [7.237, 9.408, 7.297], [1.016, 0.626, 15.08], [9.92, 2.123, 10.407], [2.171, 5.686, 10.748], [3.229, 7.18, 5.729], [1.272, 0.677, 5.469], [1.379, 4.784, 12.932], [7.512, 3.524, 10.728], [6.112, 8.409, 9.578], [8.913, 5.271, 19.914], [4.663, 10.398, 18.568], [8.864, 1.922, 19.978], [10.075, 5.329, 23.571], [2.018, 5.335, 23.61], [7.586, 3.587, 21.802], [2.525, 0.164, 19.152], [0.87, 0.079, 23.191], [7.298, 0.094, 18.821], [10.112, 3.578, 21.613], [2.019, 8.828, 23.61], [4.011, 5.292, 19.792], [4.819, 5.341, 23.552], [9.646, 0.034, 19.382], [3.45, 8.833, 22.076], [10.361, 3.488, 19.593], [1.32, 5.161, 17.357], [0.91, 9.541, 19.277], [4.821, 1.84, 23.554], [9.099, 8.648, 13.74], [10.112, 7.081, 21.614], [4.861, 7.085, 21.593], [0.9, 1.702, 19.219], [5.851, 2.63, 18.934], [8.703, 5.336, 22.098], [4.739, 8.086, 17.367], [8.702, 1.836, 22.098], [0.87, 7.081, 23.192], [7.588, 7.088, 21.802], [6.111, 0.089, 23.185], [4.82, 8.838, 23.55], [0.512, 1.901, 16.749], [0.871, 3.58, 23.192], [2.332, 0.081, 21.792], [4.86, 3.584, 21.597], [2.844, 6.538, 17.711], [7.288, 5.448, 17.487], [1.211, 4.958, 19.355], [6.112, 3.588, 23.185], [5.029, 4.144, 16.975], [8.958, 8.623, 19.863], [7.26, 5.338, 23.615], [3.588, 1.824, 19.937], [2.334, 3.584, 21.795], [10.075, 8.837, 23.57], [6.453, 9.213, 17.591], [3.704, 0.388, 15.165], [2.021, 1.83, 23.61], [6.405, 7.625, 19.151], [6.112, 7.088, 23.182], [9.339, 2.159, 15.479], [3.298, 8.696, 19.955], [4.43, 7.2, 19.225], [3.76, 7.28, 15.848], [7.093, 3.874, 15.36], [3.451, 1.833, 22.078], [7.262, 1.84, 23.62], [7.584, 0.09, 21.804], [4.07, 3.601, 18.698], [7.259, 8.84, 23.616], [3.45, 5.336, 22.078], [5.724, 0.902, 19.793], [2.331, 7.084, 21.791], [8.702, 8.839, 22.096], [8.025, 8.174, 17.024], [10.076, 3.607, 17.608], [10.289, 6.599, 17.693], [4.859, 0.086, 21.597], [10.079, 1.83, 23.566], [10.11, 0.077, 21.611], [8.298, 6.774, 18.652], [9.132, 3.992, 14.627], [0.865, 7.344, 19.71], [3.348, 3.512, 11.547], [5.232, 2.738, 14.328], [5.57, 6.139, 15.401], [9.705, 0.591, 17.48], [4.954, 8.596, 14.695], [2.419, 3.402, 17.494], [6.013, 0.064, 11.26], [7.752, 2.252, 17.398], [0.755, 3.901, 15.323], [2.229, 8.698, 15.662], [3.152, 3.364, 13.936], [9.596, 0.599, 13.629], [7.036, 7.301, 13.843], [0.116, 9.922, 12.047], [9.884, 7.756, 15.72]]}, "structure_after_r2SCAN": {"cell_angstrom": [10.5, 10.5, 29.0], "elements": "Si O O O O O Si O O O O O Si Si O Si O O O Si O O O Si O Si Si Si O O Si Si O Si Si Si O O O Si Si O Si O O Si O O O O O Si O Si O O O O Si O Si O Si O O O O O O O O O O O O O O O Hf Hf O O O O O Hf Hf Hf Hf O O O O O O O Hf O Hf Hf O Hf O Hf Hf O O O O O Hf O O O O O O Hf O O O Hf O O Hf Hf O Hf O O Hf O Hf Hf O Hf O O O O O O Hf Hf Ca Ca Ca O O O O Sr Sr O O O Ca Ca O Ca", "tags": "1101111100111111100001001000011101100010000010000010101010100010111001111112221212212121112122112122222122211121121221121211111222122122111222111111111111111111", "positions_angstrom": [[2.062, 4.095, 14.224], [10.111, 5.244, 11.0], [5.498, 1.942, 7.949], [5.83, 7.892, 12.034], [2.561, 5.398, 15.048], [5.614, 5.669, 10.449], [2.551, 6.769, 9.586], [9.09, 5.665, 14.656], [8.62, 5.064, 6.85], [3.021, 6.167, 8.156], [5.777, 0.336, 13.486], [9.055, 7.667, 11.193], [5.35, 7.297, 10.663], [8.653, 2.417, 11.386], [7.638, 5.593, 11.949], [2.402, 9.983, 15.487], [2.258, 0.028, 17.036], [2.45, 4.68, 5.946], [6.457, 4.384, 8.178], [3.416, 8.642, 6.41], [3.221, 0.674, 7.589], [8.269, 5.938, 9.351], [1.993, 8.897, 7.206], [6.089, 3.212, 7.127], [0.749, 7.098, 12.502], [8.752, 9.887, 7.472], [2.376, 6.126, 6.641], [6.188, 8.374, 7.961], [5.011, 3.895, 6.123], [3.956, 1.677, 10.073], [6.501, 4.541, 11.331], [5.309, 9.935, 14.723], [9.232, 0.253, 6.172], [8.767, 6.13, 10.856], [0.946, 5.685, 11.775], [0.744, 7.982, 7.733], [3.233, 3.182, 7.942], [9.786, 8.64, 7.644], [1.176, 7.595, 9.274], [7.53, 5.58, 7.965], [8.826, 3.444, 6.751], [0.48, 1.343, 7.789], [0.002, 1.269, 6.23], [3.533, 9.895, 5.38], [3.776, 7.562, 10.26], [3.462, 3.5, 6.343], [7.404, 2.807, 6.279], [4.726, 8.61, 7.344], [8.807, 0.345, 8.791], [3.287, 2.171, 5.436], [8.035, 1.022, 11.815], [3.953, 1.818, 8.491], [6.329, -0.258, 15.979], [2.821, 0.724, 5.983], [9.233, 3.123, 12.738], [9.991, 2.781, 5.823], [5.449, 3.794, 12.269], [9.069, 2.975, 8.293], [10.099, 8.323, 12.313], [6.768, 6.92, 7.543], [9.789, 1.638, 8.85], [0.836, 6.633, 6.803], [6.281, 4.595, 16.166], [7.237, 9.408, 7.297], [1.156, 0.318, 14.883], [9.966, 2.092, 10.396], [2.175, 5.591, 10.663], [3.229, 7.18, 5.729], [1.272, 0.677, 5.469], [1.426, 4.516, 12.763], [7.512, 3.409, 10.684], [6.103, 8.362, 9.574], [8.953, 4.801, 19.692], [4.733, 9.919, 18.412], [8.894, 1.445, 19.759], [10.128, 4.839, 23.346], [2.071, 4.845, 23.385], [7.639, 3.097, 21.577], [2.592, -0.32, 18.959], [0.923, -0.411, 22.966], [7.363, -0.392, 18.649], [10.165, 3.089, 21.388], [2.072, 8.338, 23.385], [4.068, 4.793, 19.558], [4.872, 4.851, 23.327], [9.698, -0.424, 19.145], [3.503, 8.344, 21.85], [10.341, 3.054, 19.36], [1.36, 4.752, 17.167], [0.964, 9.082, 19.029], [4.874, 1.35, 23.328], [9.205, 8.479, 13.688], [10.165, 6.591, 21.389], [4.914, 6.596, 21.368], [0.904, 1.25, 18.957], [5.882, 2.138, 18.655], [8.756, 4.847, 21.873], [4.774, 7.644, 17.237], [8.755, 1.347, 21.872], [0.923, 6.592, 22.967], [7.641, 6.599, 21.577], [6.164, -0.401, 22.96], [4.872, 8.348, 23.324], [0.583, 1.469, 16.601], [0.924, 3.09, 22.967], [2.385, -0.409, 21.567], [4.912, 3.094, 21.372], [2.896, 6.112, 17.512], [7.248, 5.062, 17.356], [1.238, 4.492, 19.149], [6.165, 3.098, 22.96], [5.038, 3.686, 16.712], [9.029, 8.141, 19.631], [7.312, 4.848, 23.39], [3.625, 1.366, 19.712], [2.387, 3.094, 21.57], [10.128, 8.347, 23.344], [6.484, 8.753, 17.416], [3.828, 0.083, 15.02], [2.074, 1.34, 23.385], [6.466, 7.209, 18.979], [6.165, 6.598, 22.957], [9.445, 1.807, 15.288], [3.341, 8.211, 19.745], [4.498, 6.717, 19.051], [3.836, 6.917, 15.678], [7.156, 3.528, 15.214], [3.504, 1.343, 21.853], [7.315, 1.35, 23.395], [7.637, -0.4, 21.578], [4.1, 3.112, 18.463], [7.312, 8.35, 23.391], [3.503, 4.846, 21.852], [5.803, 0.454, 19.594], [2.384, 6.594, 21.566], [8.755, 8.349, 21.871], [8.053, 7.742, 16.809], [10.09, 3.191, 17.378], [10.338, 6.181, 17.513], [4.912, -0.403, 21.372], [10.132, 1.34, 23.341], [10.163, -0.413, 21.386], [8.356, 6.352, 18.468], [9.179, 3.732, 14.602], [0.937, 6.895, 19.51], [3.345, 3.385, 11.456], [5.225, 2.49, 14.219], [5.607, 5.757, 15.235], [9.769, 0.092, 17.229], [5.161, 8.314, 14.688], [2.436, 2.947, 17.28], [6.058, -0.058, 11.199], [7.753, 1.67, 17.082], [0.808, 3.645, 15.18], [2.359, 8.363, 15.414], [3.14, 3.026, 13.756], [9.689, 0.39, 13.467], [7.143, 7.089, 13.827], [0.239, 9.694, 11.936], [9.999, 7.491, 15.612]]}, "run_times": ["melt and quench of 2 cells with the learned potential PET-MAD, 64 runs (160 atoms): 1,913 to 5,039 s each on 4 vCPUs (AMD EPYC, Intel Xeon).", "r²SCAN relaxation, 128 runs (160 atoms): 140 to 830 s each on 16 vCPUs (AMD EPYC, Intel Xeon).", "HSE06 single point, 4 runs (160 atoms): 437 to 638 s each on 16 vCPUs (AMD EPYC)."]}